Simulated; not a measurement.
{"material": "amorphous SiO₂/largely crystalline HfO₂ with an oxide layer of 50% Ba and 50% In", "family": "dipole layers between amorphous silica and largely crystalline hafnia", "design": {"dopant": "In", "codopant": "Ba", "share": 50}, "added_cations_1e14_per_cm2": {"Ba": 3.63, "In": 3.63}, "method": "Learned potentials made this structure. NEP89 quenched the two films, and PET-MAD relaxed them, and then, with every mass set to 25 u, melted the middle of the stack at 5000 K, held it at 3200 K for 4.5 ps, cooled it to 1400 K in 9 ps and then to 100 K, and relaxed it. r²SCAN at 500 eV (PAW, Γ point, dipole correction) then relaxed it for up to 12 steps, towards 0.12 eV/Å. Atoms tagged 0 stayed where the potentials put them, and those tagged 2 moved as one body. The undoped stacks' and crystalline oxides' values were calculated beforehand in the DFT code, with the same PAW files. A threshold shift is the vacuum step of a blank, which is the same stack with a layer of HfO₂, less this stack's.", "check_against_measurements": "This method missed its check: for six elements, differences between mean shifts were 0.32 V off, where 0.25 was allowed and predicting no change gives 0.44. That supports a large change's direction, and not its size. The other quantities are unchecked. No measured shift was compared for Ba. No measured shift was compared for In.", "limits": "There is no silicon channel, gate metal or fixed charge, and the layer was put at the interface by hand. The potentials have no explicit long-range electrostatics. PET-MAD's energies favour large dipoles more than r²SCAN's do, so it probably exaggerates differences between layers. The slab's free faces can set its gap. The melt's height is fixed by an assumed volume for each oxide, which the added thickness mostly repeats.", "note": "This is one small glass. Its step scatters from glass to glass by 0.6 to 1.2 V, depending on the layer, so only the mean of many is a prediction. A state's shares are as the DFT code divides it among the atoms, and another division would give other shares.", "zero_of_the_shifts": "The blank only adds HfO₂ to HfO₂, which should shift nothing, yet its vacuum step lies 0.26 ± 0.05 V from that of the stack with no layer, for an unknown cause. So the zero of these shifts is unsure by about that much, and those from the blank were mostly more negative than the measured ones.", "threshold_shift_of_all_cells_V": {"mean": -0.942, "standard_error": 0.076, "cells": 127, "mean_from_the_stack_with_no_layer": -0.672}, "r2SCAN": {"vacuum_step_hafnia_less_silica_eV": -1.115, "slab_gap_eV": 3.182, "highest_filled_state_shares": {"O": 0.91, "Si": 0.0, "Hf": 0.03, "Ba": 0.05, "In": 0.01}, "lowest_empty_state_shares": {"O": 0.59, "Si": 0.07, "Hf": 0.01, "Ba": 0.02, "In": 0.31}, "threshold_shift_V": -0.18, "largest_force_left_eV_per_angstrom": 0.115, "dopants": {"Ba": {"effective_coordination_number": 5.02, "oxygen_bond_angstrom": 2.668, "share_of_its_oxygens_on_Si": 0.53, "share_of_its_oxygens_on_Hf": 0.42}, "In": {"effective_coordination_number": 4.05, "oxygen_bond_angstrom": 2.064, "share_of_its_oxygens_on_Si": 0.71, "share_of_its_oxygens_on_Hf": 0.14}}, "Si_O_Si_bridges": 41, "oxygens_on_one_Si": 14, "O_O_bonds": 0}, "structure_from_the_learned_potentials": {"cell_angstrom": [10.5, 10.5, 29.0], "elements": "O O Si O O O O Si O O O Si O O O Si O Si Si O O O O O O O Si O Si Si O O O Si O O Si O Si O Si O O O O Si O O Si O Si O O O O Si O O Si O O Si Si O O Si Si O Si Si O O O O Hf O O O O O O O O O Hf Hf O Hf Hf O O Hf O Hf O O O Hf O Hf Hf O O O O O O Hf Hf O O O Hf Hf O O Hf O Hf O O Hf O O O Hf O O O O Hf Hf O Hf O O O Hf O O O O Hf Hf O O O Ba In Ba O O Ba In Ba O In In O O O O", "tags": "100010011000011001001011001001101010111110011001111100111000010011110011221211122212221211122112112121212221221112121211222212211112221121112121111111111111111111", "positions_angstrom": [[6.415, 9.081, 9.714], [10.329, 9.98, 5.282], [3.38, 1.358, 5.985], [6.757, 5.049, 8.179], [0.769, 9.414, 9.746], [6.169, 8.656, 5.482], [4.841, 9.188, 7.664], [3.886, 9.55, 12.042], [3.284, 5.78, 11.597], [3.032, 5.545, 5.057], [8.821, 7.913, 5.358], [7.364, 7.682, 6.025], [7.902, 3.769, 6.21], [8.299, 7.375, 10.075], [2.997, 2.16, 10.125], [0.332, 0.782, 6.1], [10.494, 8.426, 7.39], [4.134, 2.077, 8.969], [10.331, 9.633, 8.479], [9.469, 2.91, 8.206], [0.088, 6.039, 15.851], [4.723, 3.605, 8.806], [5.694, 4.83, 10.765], [5.178, 0.873, 9.325], [10.488, 4.592, 6.502], [1.016, 7.548, 5.091], [8.899, 3.276, 9.684], [3.54, 8.05, 5.719], [9.413, 3.357, 6.645], [7.085, 5.352, 13.453], [9.648, 2.238, 13.484], [0.295, 0.471, 7.704], [9.701, 2.39, 10.795], [10.304, 8.426, 5.76], [4.946, 8.969, 13.073], [1.853, 0.997, 5.665], [8.914, 6.223, 10.996], [1.089, 4.563, 18.286], [3.04, 2.001, 11.736], [7.516, 3.806, 13.524], [0.032, 2.673, 12.168], [9.912, 2.078, 5.778], [6.963, 6.157, 5.722], [9.006, 4.832, 10.186], [1.006, 4.734, 9.023], [3.625, 4.202, 5.823], [1.872, 6.428, 7.222], [2.381, 9.017, 12.49], [7.736, 8.486, 9.057], [3.992, 9.3, 10.4], [6.145, 4.136, 9.374], [7.981, 6.107, 12.319], [3.558, 1.579, 7.592], [3.666, 2.724, 5.133], [3.865, 3.328, 12.293], [5.034, 9.74, 9.219], [3.847, 0.709, 12.234], [4.324, 0.111, 5.518], [2.386, 6.914, 5.739], [5.187, 4.408, 6.19], [7.48, 7.823, 7.625], [0.775, 7.414, 16.338], [4.714, 9.126, 6.063], [2.556, 3.998, 7.046], [10.453, 6.735, 11.319], [8.354, 2.746, 14.466], [4.523, 4.811, 11.911], [1.47, 1.851, 12.217], [6.7, 4.818, 6.568], [1.29, 4.928, 7.458], [7.452, 1.509, 14.882], [8.776, 9.716, 8.932], [6.39, 5.758, 23.879], [1.14, 8.512, 22.118], [2.943, 3.374, 18.375], [1.132, 5.784, 21.927], [2.27, 0.869, 15.077], [2.912, 1.867, 19.827], [4.917, 2.071, 18.195], [4.644, 8.514, 22.107], [4.642, 0.539, 21.922], [6.39, 0.508, 23.874], [9.02, 3.611, 15.695], [2.888, 5.76, 23.873], [9.893, 9.632, 22.416], [8.138, 1.795, 23.511], [2.81, 7.177, 20.044], [8.139, 7.044, 23.509], [1.143, 0.782, 19.772], [6.362, 9.894, 20.159], [9.894, 1.897, 20.15], [4.64, 1.797, 23.505], [4.639, 3.263, 22.116], [4.673, 0.757, 19.799], [6.48, 4.666, 20.294], [9.89, 8.197, 23.943], [1.155, 9.78, 18.403], [8.108, 0.708, 19.828], [6.388, 8.199, 23.93], [4.623, 6.043, 19.764], [4.64, 7.049, 23.5], [10.136, 8.594, 16.417], [6.388, 2.949, 23.94], [8.127, 9.836, 18.272], [1.136, 3.26, 22.115], [9.887, 5.755, 23.879], [8.146, 8.509, 22.118], [8.126, 6.074, 19.758], [9.885, 4.379, 22.408], [9.886, 2.947, 23.936], [0.97, 2.096, 18.151], [9.864, 4.626, 20.244], [6.422, 3.305, 18.786], [2.886, 4.38, 22.408], [9.836, 9.892, 20.232], [2.893, 8.198, 23.93], [2.888, 8.641, 18.683], [9.893, 0.506, 23.888], [9.884, 3.249, 18.693], [4.498, 9.911, 18.258], [2.887, 2.948, 23.936], [2.893, 9.631, 22.405], [8.145, 0.533, 21.93], [4.641, 5.784, 21.923], [8.137, 4.663, 18.214], [1.138, 1.795, 23.508], [2.894, 0.507, 23.872], [4.492, 7.386, 18.131], [8.189, 7.247, 17.921], [6.405, 7.154, 19.816], [9.801, 8.695, 18.493], [6.39, 4.38, 22.41], [8.136, 3.256, 22.116], [1.137, 7.046, 23.507], [8.117, 2.16, 18.338], [2.045, 7.962, 15.492], [8.137, 5.783, 21.927], [1.152, 5.928, 19.767], [7.253, 6.155, 14.857], [2.914, 9.884, 20.297], [1.135, 0.537, 21.927], [2.87, 4.67, 20.217], [6.396, 9.632, 22.405], [6.289, 8.642, 18.259], [6.4, 1.93, 20.236], [0.507, 4.196, 12.353], [3.213, 3.284, 16.478], [4.657, 1.191, 15.695], [8.605, 5.657, 16.365], [1.207, 3.342, 15.171], [9.919, 7.156, 19.851], [5.437, 5.376, 13.176], [8.074, 9.521, 14.8], [1.453, 5.286, 10.882], [4.608, 7.311, 15.025], [10.223, 9.315, 13.356], [0.506, 8.776, 11.586], [1.468, 9.732, 14.382], [4.748, 4.598, 18.395], [1.277, 7.275, 17.938], [7.282, 3.011, 9.697], [6.167, 8.851, 16.324]]}, "structure_after_r2SCAN": {"cell_angstrom": [10.5, 10.5, 29.0], "elements": "O O Si O O O O Si O O O Si O O O Si O Si Si O O O O O O O Si O Si Si O O O Si O O Si O Si O Si O O O O Si O O Si O Si O O O O Si O O Si O O Si Si O O Si Si O Si Si O O O O Hf O O O O O O O O O Hf Hf O Hf Hf O O Hf O Hf O O O Hf O Hf Hf O O O O O O Hf Hf O O O Hf Hf O O Hf O Hf O O Hf O O O Hf O O O O Hf Hf O Hf O O O Hf O O O O Hf Hf O O O Ba In Ba O O Ba In Ba O In In O O O O", "tags": "100010011000011001001011001001101010111110011001111100111000010011110011221211122212221211122112112121212221221112121211222212211112221121112121111111111111111111", "positions_angstrom": [[6.441, 9.083, 9.71], [10.329, 9.98, 5.282], [3.38, 1.358, 5.985], [6.757, 5.049, 8.179], [0.805, 9.393, 9.704], [6.169, 8.656, 5.482], [4.841, 9.188, 7.664], [3.983, 9.584, 12.003], [3.317, 5.815, 11.607], [3.032, 5.545, 5.057], [8.821, 7.913, 5.358], [7.364, 7.682, 6.025], [7.902, 3.769, 6.21], [8.411, 7.415, 10.012], [3.027, 2.126, 10.102], [0.332, 0.782, 6.1], [10.494, 8.426, 7.39], [4.164, 2.068, 8.954], [10.331, 9.633, 8.479], [9.469, 2.91, 8.206], [0.201, 6.242, 15.488], [4.723, 3.605, 8.806], [5.699, 4.864, 10.73], [5.247, 0.891, 9.279], [10.488, 4.592, 6.502], [1.016, 7.548, 5.091], [8.908, 3.283, 9.68], [3.54, 8.05, 5.719], [9.413, 3.357, 6.645], [7.131, 5.38, 13.353], [9.724, 2.233, 13.444], [0.295, 0.471, 7.704], [9.711, 2.375, 10.767], [10.304, 8.426, 5.76], [5.116, 9.025, 12.959], [1.853, 0.997, 5.665], [8.974, 6.245, 10.939], [1.175, 4.772, 17.936], [3.077, 1.994, 11.71], [7.659, 3.868, 13.417], [0.082, 2.644, 12.111], [9.912, 2.078, 5.778], [6.963, 6.157, 5.722], [9.042, 4.844, 10.149], [1.012, 4.725, 9.016], [3.625, 4.202, 5.823], [1.872, 6.428, 7.222], [2.493, 9.058, 12.476], [7.765, 8.508, 9.039], [4.014, 9.344, 10.358], [6.151, 4.132, 9.366], [7.976, 6.161, 12.209], [3.558, 1.579, 7.592], [3.666, 2.724, 5.133], [3.869, 3.347, 12.25], [5.074, 9.758, 9.197], [3.94, 0.743, 12.215], [4.324, 0.111, 5.518], [2.386, 6.914, 5.739], [5.187, 4.408, 6.19], [7.48, 7.823, 7.625], [0.86, 7.6, 16.048], [4.714, 9.126, 6.063], [2.556, 3.998, 7.046], [10.504, 6.732, 11.32], [8.469, 2.831, 14.408], [4.545, 4.824, 11.884], [1.508, 1.804, 12.16], [6.7, 4.818, 6.568], [1.29, 4.928, 7.458], [7.518, 1.641, 14.836], [8.776, 9.76, 8.907], [6.47, 5.983, 23.528], [1.22, 8.737, 21.768], [3.054, 3.598, 18.06], [1.212, 6.009, 21.576], [2.363, 1.033, 14.954], [2.981, 2.086, 19.499], [4.972, 2.305, 17.887], [4.724, 8.739, 21.756], [4.723, 0.764, 21.571], [6.471, 0.733, 23.524], [9.178, 3.734, 15.586], [2.968, 5.984, 23.522], [9.973, 9.857, 22.065], [8.219, 2.02, 23.161], [2.883, 7.4, 19.691], [8.219, 7.269, 23.158], [1.22, 0.998, 19.41], [6.431, 10.113, 19.816], [9.979, 2.112, 19.778], [4.72, 2.022, 23.155], [4.719, 3.488, 21.766], [4.742, 0.972, 19.461], [6.561, 4.886, 19.959], [9.97, 8.422, 23.593], [1.231, 9.986, 18.051], [8.188, 0.926, 19.481], [6.468, 8.424, 23.58], [4.701, 6.272, 19.427], [4.72, 7.274, 23.15], [10.235, 8.795, 16.076], [6.468, 3.174, 23.589], [8.203, 10.039, 17.947], [1.216, 3.485, 21.765], [9.967, 5.98, 23.528], [8.226, 8.734, 21.768], [8.219, 6.281, 19.44], [9.965, 4.604, 22.058], [9.967, 3.172, 23.586], [1.063, 2.3, 17.784], [9.946, 4.833, 19.883], [6.503, 3.519, 18.463], [2.967, 4.605, 22.058], [9.923, 10.114, 19.886], [2.974, 8.423, 23.579], [2.96, 8.856, 18.324], [9.974, 0.731, 23.537], [9.96, 3.448, 18.313], [4.583, 10.132, 17.903], [2.968, 3.173, 23.585], [2.973, 9.856, 22.054], [8.226, 0.758, 21.58], [4.721, 6.009, 21.573], [8.203, 4.872, 17.906], [1.218, 2.02, 23.157], [2.975, 0.732, 23.522], [4.569, 7.597, 17.794], [8.326, 7.447, 17.604], [6.497, 7.37, 19.462], [9.879, 8.896, 18.175], [6.47, 4.605, 22.06], [8.217, 3.48, 21.765], [1.217, 7.271, 23.157], [8.179, 2.363, 18.009], [2.199, 8.166, 15.339], [8.218, 6.008, 21.576], [1.219, 6.134, 19.428], [7.289, 6.218, 14.726], [3.002, 10.099, 19.935], [1.216, 0.762, 21.576], [2.962, 4.893, 19.86], [6.477, 9.857, 22.054], [6.372, 8.864, 17.95], [6.475, 2.145, 19.904], [0.571, 4.163, 12.275], [3.36, 3.573, 16.165], [4.779, 1.324, 15.444], [8.758, 5.853, 16.106], [1.311, 3.459, 14.984], [9.994, 7.38, 19.565], [5.481, 5.335, 13.142], [8.035, 9.656, 14.391], [1.502, 5.304, 10.852], [4.688, 7.341, 14.92], [10.31, 9.467, 13.212], [0.644, 8.756, 11.546], [1.501, 9.925, 14.288], [4.848, 4.835, 18.062], [1.283, 7.461, 17.659], [7.29, 3.022, 9.714], [6.252, 9.009, 16.02]]}, "run_times": ["melt and quench of 2 cells with the learned potential PET-MAD, 64 runs (162 atoms): 2,210 to 11,181 s each on 4 vCPUs (AMD EPYC, Intel Xeon).", "r²SCAN relaxation, 127 runs (162 atoms): 112 to 1,257 s each on 16 vCPUs (AMD EPYC, Intel Xeon).", "HSE06 single point, 4 runs (162 atoms): 539 to 985 s each on 16 vCPUs (AMD EPYC, Intel Xeon)."]}